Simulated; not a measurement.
{"formula": "Sr6N3ClF2", "space_group": "P-3m1", "property": "orbital make-up of the electronic states", "method": {"name": "r²SCAN, with Löwdin's projections of the states", "program": "our DFT code", "known_error": "In our tests on 61 crystals, our DFT code and VASP agreed within 0.05 eV on a centre and 1 point on a share nine times in ten, but another choice of orbitals often changes a share by 10 to 60% of itself, and typically moves a centre by 0.1 eV, or by 0.3 for an early metal's d and 0.7 for a metal's p."}, "notes": ["Our DFT code projects the states on free atoms' orbitals, made orthogonal by Löwdin's method, and our own script averages over energy, so counts and shares are approximate.", "A shell's centre is the mean energy of the middle 80% of its filled states, over all its element's atoms, and its marks are the means around their 10% and 90% points. Its count includes its share of the bonds, so a formally empty shell has one too.", "What a shell has below the lowest energy that is counted, as in the 2s bands of N, O and F, is left out, so its count can be short.", "Energies are from the valence-band top, and states are counted down to −12 eV. A shell may have gaps between its marks, so its centre is a mean and needn't be a level. Weight in a distant band can pull a mark far out, and the centre too.", "The shares of the highest filled and the lowest empty state are means over any states that are degenerate with them. Those within 0.3 eV can differ, since a flatter band nearby can outweigh that state.", "The empty d shell of Sr is projected on for the shares, and not for the counts.", "The d shell of Sr is wide enough to take in part of the neighbours' states, so its weight in the filled states can be too high.", "The remaining notes are on the crystal's structure and ground state.", "The gap in r²SCAN is typically 20 to 30% too narrow, by our tests."], "caution": "Some of these results are doubtful; see the notes after them.", "values": {"filled_shells": {"N 2p": {"electrons_per_atom": 4.9, "centre_eV": -0.34, "lower_mark_eV": -0.8, "upper_mark_eV": -0.1}, "Cl 3p": {"electrons_per_atom": 5.7, "centre_eV": -4.85, "lower_mark_eV": -5.4, "upper_mark_eV": -4.2}, "F 2p": {"electrons_per_atom": 5.8, "centre_eV": -6.04, "lower_mark_eV": -6.2, "upper_mark_eV": -5.9}}, "shares_within_0.3_eV_of_the_valence_band_top_percent": {"N 2p": 75, "Sr 4d": 21, "the rest": 4}, "shares_within_0.3_eV_of_the_conduction_band_bottom_percent": {"Sr 4d": 49, "N 2p": 2, "the rest": 49}, "shares_of_the_highest_filled_state_percent": {"N 2p": 76, "Sr 4d": 20, "Cl 3p": 1, "the rest": 3}, "shares_of_the_lowest_empty_state_percent": {"Sr 4d": 4, "the rest": 96}}, "structure": {"cell": {"a": 3.812, "c": 19.246}, "sites": [["Sr", "2c", 0, 0, 0.2445], ["Sr", "2d", "1/3", "2/3", 0.0705], ["Sr", "2d", "1/3", "2/3", 0.6144], ["N", "1a", 0, 0, 0], ["N", "2d", "1/3", "2/3", 0.3152], ["Cl", "1b", 0, 0, 0.5], ["F", "2d", "1/3", "2/3", 0.8424]], "relaxed_in": "r²SCAN", "starting_structure": "a calculated one, made by putting other elements into a structure from the Materials Project or the Crystallography Open Database and relaxing it with the learned potential PET-OMat"}, "ground_state": {"method": "r²SCAN", "program": "our DFT code", "energy_above_hull_meV_per_atom": 3, "magnetic_order": "none"}, "notes_on_the_results": {"notes": ["The rest of the states lies in shells that aren't named, such as most elements' outer s, or in no orbital, as between the atoms. At the conduction-band bottom it is so large that the named shells are a poor description. Most metals' empty p shells aren't projected on, so their neighbours' counts and shares take in part of that weight."]}, "run_times": {"this_property": ["Our DFT code, r²SCAN single point with density of states, 2 runs (12 atoms, 192 k-points, 867-point k-mesh for the density of states): 7 to 17 s each on 16 vCPUs.", "Of these, the runs added for the analysis of the shells (methods run: r²SCAN) used 4.5 vCPU-minutes.", "Of these, the runs added for the analysis of the band edges (methods run: r²SCAN) used 1.9 vCPU-minutes.", "A calculation may also rest on runs that weren't added for it."]}}